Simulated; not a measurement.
{"formula": "La2CoO4", "space_group": "I4/mmm", "property": "electronic permittivity and Born charges", "method": {"name": "HSE06 perturbation theory, with the ions held, on the structure from r²SCAN+U (U = 2.3 eV on Co), in its magnetic order and averaged over that order's domains", "program": "dft", "known_error": "In our tests of HSE06 on 15 magnetic insulators, beside four in which it gave no value or didn't finish, the electronic permittivity was typically 6% from the measured one, and no crystal's mean error was much over 10%, except in two compounds of Eu, whose values were 20 and 51% too high."}, "notes": ["The indices and the reflectance, at normal incidence, hold well below the gap and above the vibrations, and the polarisability is by Clausius and Mossotti's relation. A single permittivity is a mean over directions, and the single index and the reflectance follow from the mean electronic permittivity. The principal indices are listed lowest first, and the birefringence is their spread.", "Tensors have x along a and y in the plane of a and b, and a Born tensor is that of the atom at its site's listed position, with a row for each direction of the field. An element's sites are numbered in the structure's order.", "The structure's stability wasn't tested in HSE06.", "The remaining notes are on the crystal's structure and ground state.", "A real form can lie above another if it is made at high pressure or temperature. DFT can also misrank two forms, as r²SCAN puts rutile above anatase, and hcp Co above bcc.", "In our tests on oxides, the gap in r²SCAN with a U missed measured ones by 0.5 eV on average, and was about as often too wide as too narrow.", "r²SCAN+U can choose the wrong magnetic order, or give one to a crystal that really has none."], "caution": "Some of these results are doubtful; see the notes after them.", "structure": {"cell": {"a": 3.885, "c": 12.712}, "sites": [["La", "4e", 0, 0, 0.3623], ["Co", "2a", 0, 0, 0], ["O", "4c", 0, 0.5, 0], ["O", "4e", 0, 0, 0.1811]], "relaxed_in": "r²SCAN+U (U = 2.3 eV on Co)", "starting_structure": "a calculated one from the Materials Project"}, "values": {"electronic_permittivity": 4.69, "refractive_index": 2.17, "principal_refractive_indices": [2.14, 2.14, 2.219], "birefringence": 0.079, "reflectance_below_the_gap": 0.136, "electronic_polarisability_Å3_per_formula_unit": 12.6, "electronic_permittivity_tensor": [[4.58, 0, 0], [0, 4.58, 0], [0, 0, 4.92]], "born_charges_e": [{"site": "La", "mean": 4.16, "tensor": [[3.81, 0, 0], [0, 3.81, 0], [0, 0, 4.85]]}, {"site": "Co", "mean": 1.95, "tensor": [[2.18, 0, 0], [0, 2.18, 0], [0, 0, 1.49]]}, {"site": "O1", "mean": -2.52, "tensor": [[-2.65, 0, 0], [0, -2.65, 0], [0, 0, -2.25]]}, {"site": "O2", "mean": -2.61, "tensor": [[-2.25, 0, 0], [0, -2.25, 0], [0, 0, -3.34]]}]}, "ground_state": {"method": "r²SCAN+U", "program": "dft", "energy_above_hull_meV_per_atom": 26, "magnetic_order": "antiferromagnetic"}, "notes_on_the_results": {"notes": ["Where the gap without exact exchange is narrow or closed, as it is here, HSE06's electronic permittivity can be far off.", "The remaining notes are on the crystal's structure and ground state.", "Another structure of this formula, one from the Materials Project in space group Cmce, lies 13 meV per atom below the crystal."]}, "run_times": {"this_property": ["HSE06 single point (14 atoms, 36 k-points, spin-polarised): 1.8 min on 16 vCPUs (AMD EPYC).", "HSE06 DFPT permittivity and Born charges with their ground state (14 atoms, 36 k-points, further k-points of its own for the field's response, spin-polarised): 2.7 min on 32 vCPUs (AMD EPYC).", "Together these used 1.9 vCPU-hours."]}}